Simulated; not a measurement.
{"formula": "Y2MnFeCl2", "space_group": "P3m1", "property": "optical response and colour of a metal", "method": {"name": "r²SCAN+rVV10", "program": "dft", "known_error": "In our tests on 21 metals, its reflectance near 633 nm missed the measured one by 4 percentage points in the median, but by 19 to 28 in copper, TiN and AuAl₂, and in an earlier test by 38 in VN."}, "notes": ["The spectrum is that of independent particles, without local fields or spin–orbit coupling. The free electrons' damping isn't calculated, but taken as 0.1 eV. The transitions between bands are smeared by 0.1 eV, and their lifetimes, which would smooth peaks and dips, are left out.", "A reflectance is a flat surface's at normal incidence, and the colour is that of its mirror reflection in daylight. They and ε are means over polarisations. The film is free-standing and has that mean ε, and the sunlight is AM1.5G. The sphere is far smaller than the wavelength, and a value for a range is a mean over photon energy. The dip is the lowest clear local minimum from 390 to 750 nm, and its place is only rough.", "These are the figures of the magnetic order that is given, and can change much with that order. The plasma energy and colour can be far off if the moments are false. Local fields would change ε most for light polarised perpendicular to its layers.", "The lowest plasmon is taken as the first energy at which ε₁ rises through zero with an ε₂ under 2, or under 5 if that zero is sharp. The strongest peak of energy loss can lie far higher.", "The remaining notes are on the crystal's structure and ground state.", "Without a U, r²SCAN+rVV10 can turn an insulating oxide or halide with moments into a metal.", "r²SCAN+rVV10 can give a metal moments that are too large, or that the real one lacks, and can choose the wrong order."], "caution": "The crystal's structure or ground state is in some doubt; see the notes after the results.", "structure": {"cell": {"a": 3.829, "c": 10.565}, "sites": [["Y", "1a", 0, 0, 0], ["Y", "1a", 0, 0, 0.3995], ["Mn", "1b", "1/3", "2/3", 0.1899], ["Fe", "1c", "2/3", "1/3", 0.2148], ["Cl", "1b", "1/3", "2/3", 0.5609], ["Cl", "1c", "2/3", "1/3", 0.8394]], "relaxed_in": "r²SCAN+rVV10", "starting_structure": "a calculated one from the Open Quantum Materials Database"}, "values": {"unscreened_plasma_energy_of_free_electrons_eV": 1.83, "least_unscreened_plasma_energy_over_polarisations_eV": 0.03, "polarisation_of_plasmon_and_onset": "across c", "lowest_plasmon_eV": 4.18, "interband_onset_eV": 0.32, "width_of_clear_window_above_plasmon_eV": 0.0, "reflectance_percent": {"450 nm": 33, "550 nm": 37, "633 nm": 34, "650 nm": 34}, "permittivity_at_633_nm": {"ε1": 6.2, "ε2": 8.2}, "dip_in_reflectance": {"wavelength_nm": 410, "reflectance_percent": 29}, "interband_ε2": {"0.5 eV": 6.2, "0.75 eV": 7.5, "1 eV": 13, "1.25 eV": 7.2, "1.5 eV": 8.0, "2 eV": 8.2, "3 eV": 6.7, "5 eV": 5.0}, "colour_CIELAB": {"L*": 66, "a*": -4, "b*": 4, "C*": 6}, "sunlight_absorbed_by_an_opaque_piece_percent": 64, "daylight_through_a_10_nm_film_percent": 44, "width_of_hyperbolic_range_eV": 0.05, "absorption_of_a_small_sphere_in_water_um2_per_um3": {"400 to 700 nm": 16, "700 to 1350 nm": 5.8}, "mean_interband_ε2_from_800_to_2500_nm": 8.6}, "ground_state": {"method": "r²SCAN+rVV10", "program": "dft", "energy_above_hull_meV_per_atom": 88, "magnetic_order": "ferrimagnetic", "kind_of_order_is_decided_in_this_method": false}, "notes_on_the_results": {"notes": ["The free electrons' plasma energy is 1.83 eV (2.2 across c and 0.0 along c). The plasmon is given for light polarised across c, where the crystal conducts best. That polarisation's ε₁ first rises through zero at 0.44 eV, but with an ε₂ of 13 that is too damped to count as a plasmon. The lowest zero that is sharp, or has little loss, is the plasmon at 4.18 eV. By axis, the lowest plasmons are: 4.18 eV (a zero at 0.44 eV is too damped) across c and none under 8 eV along c.", "Up to 8 eV, the mean ε₂ of the transitions between bands has local peaks of 13 at 1.0 eV, 10 at 1.7 eV, 8.8 at 3.5 eV and 4.3 at 7.4 eV. For light polarised across c, the ε₂ of the transitions between bands first reaches 1 at 0.32 eV. It is over 1 at the plasmon, so no clear window, in which it would stay under 1, opens there.", "At 633 nm, depending on the polarisation, it reflects 35% across c and 30% along c, a contrast of 5 points.", "Between 0.5 and 5 eV, a small sphere of it in water absorbs with its most prominent peak at 4.09 eV, where its cross-section for each volume is 58 μm² per μm³ and ε is −1.0 + 5.0i for the polarisation that absorbs most. The sphere's plasmon needs ε₁ near −3.5 and a small ε₂.", "From 0.3 eV, the lowest energy that is looked at, to 0.35 eV the crystal is hyperbolic: ε₁ is negative for one polarisation and positive for another, and in both larger in size than ε₂. The loss matters least at 0.30 eV, where ε is −27 + 17i across c and 9.9 + 0.00i along c. Its upper end is set by the negative ε₁, and just beyond it ε is −11 + 12i across c.", "The remaining notes are on the crystal's structure and ground state.", "The magnetic order is undecided, since the lowest states are too close to rank with confidence."]}, "run_times": {"this_property": ["r²SCAN+rVV10 single point with independent-particle optics (6 atoms, 882 k-points, 93 bands, k·p interpolation between the k-points, spin-polarised): 63 s on 16 vCPUs (Intel Xeon)."]}}